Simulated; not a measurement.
{"formula": "Sr3TbRhO6", "space_group": "R-3c", "property": "elastic stiffness", "method": {"name": "r²SCAN, from the stresses under strains of about 1% with the atoms relaxed, at 0 K", "program": "our DFT code", "known_error": "In our tests of r²SCAN on semiconductors and insulators without moments, the bulk modulus was typically 6% from the measured one (167 crystals), and the shear modulus 4%, mostly too high (57)."}, "notes": ["The constants are the independent ones, in Voigt's notation, with x along a and y in the plane of a and b.", "The first three moduli are a polycrystal's, as Hill's means of Reuss's and Voigt's bounds, and they give the sound speeds and the Debye temperature. The hydrostatic bulk modulus is a single crystal's, in the limit of zero pressure. The minimum conductivity is Cahill's estimate of what vibrations alone would carry in the same solid fully disordered, at high temperature, and isn't the crystal's.", "An elastically stable crystal can still have unstable vibrations.", "With 4f held in the core, any softening from those electrons' order or their response to a strain is left out. In our tests on 19 such crystals of trivalent lanthanides, eight of them elements, the bulk modulus was typically 4% from the measured one.", "The remaining notes are on the crystal's structure and ground state.", "Tb is calculated as trivalent, with its 4f electrons held in the core, so their moment and levels are left out. Its PAW file is pslibrary's, regenerated with an added f projector that was set by agreement with VASP.", "Tb's filled 4f level can really lie above the anions' bands, and narrow the gap greatly.", "The gap in r²SCAN is usually too narrow, unless a real 4f level lies inside it."], "structure": {"cell": {"a": 9.785, "c": 11.35}, "sites": [["Sr", "18e", 0.3695, 0, 0.25], ["Tb", "6a", 0, 0, 0.25], ["Rh", "6b", 0, 0, 0], ["O", "36f", 0.0226, 0.1796, 0.3884]], "relaxed_in": "r²SCAN", "starting_structure": "a calculated one from the Materials Project"}, "values": {"bulk_modulus_GPa": 118, "shear_modulus_GPa": 65.1, "young_modulus_GPa": 165, "poisson_ratio": 0.27, "elastically_stable": true, "elastic_constants_GPa": {"C11": 185, "C12": 76.4, "C13": 70.8, "C33": 270, "C44": 70.0, "C14": 10.7}, "density_g_per_cm3": 6.57, "hydrostatic_bulk_modulus_GPa": 117, "bulk_modulus_bounds_GPa": [117, 120], "shear_modulus_bounds_GPa": [63.2, 67.1], "universal_anisotropy_index": 0.33, "bulk_over_shear_modulus": 1.82, "young_moduli_along_x_y_z_GPa": [144, 144, 231], "linear_compressibilities_along_x_y_z_per_TPa": [3.28, 3.28, 1.99], "longitudinal_sound_speed_km_per_s": 5.59, "transverse_sound_speed_km_per_s": 3.15, "mean_sound_speed_km_per_s": 3.5, "debye_temperature_K": 430, "minimum_lattice_thermal_conductivity_W_per_m_K": 1.1}, "ground_state": {"method": "r²SCAN", "program": "our DFT code", "energy_above_hull_meV_per_atom": 0, "magnetic_order_without_4f_moments": "none"}, "run_times": {"this_property": ["Our DFT code, r²SCAN relaxation in a fixed cell for the elastic constants, 4 runs (22 atoms, 54 k-points): from 17 s (4 steps) to 23 s (5 steps) on 16 vCPUs (AMD EPYC), summing to 77 s."]}}